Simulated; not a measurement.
{"formula": "Lu2TlC", "space_group": "P6_3/mmc", "property": "plasma frequency and Fermi velocity", "method": {"name": "r²SCAN", "program": "The DFT code and BoltzTraP2 26.3.1", "known_error": "In our tests on 28 metals, its plasma frequencies missed the measured ones by 13% in the median and were mostly too high, most of all in the magnets Fe and FeSn, at 1.7 and 2.6 times the measured."}, "notes": ["BoltzTraP2 interpolated the bands from 665 irreducible k-points. The sums over the Fermi surface are at 300 K, without spin–orbit coupling. The plasma frequency is Drude's, unscreened. All electrons are taken to have one mean free path λ, which isn't calculated. Correlations that make electrons heavier are left out."], "structure": {"cell": {"a": 3.511, "c": 15.735}, "sites": [["Lu", "4f", "1/3", "2/3", 0.5824], ["Tl", "2c", "1/3", "2/3", 0.25], ["C", "2a", 0, 0, 0]], "relaxed_in": "r²SCAN", "starting_structure": "a calculated one, made by putting other elements into a structure from the Materials Project or the Crystallography Open Database and relaxing it with the learned potential PET-OMat"}, "values": {"plasma_frequency_eV": 3.38, "rms_fermi_velocity_1e5_m_per_s": 4.94, "resistivity_times_mean_free_path_1e-16_ohm_m2": 32.1, "lowest_plasma_frequency_eV": 0.6, "highest_plasma_frequency_eV": 4.11, "resistivity_times_mean_free_path_along_best_axis_1e-16_ohm_m2": 22.1, "resistivity_times_mean_free_path_along_worst_axis_1e-16_ohm_m2": 317}, "ground_state": {"method": "r²SCAN", "program": "dft", "energy_above_hull_meV_per_atom": 0, "magnetic_order": "none"}, "notes_on_the_results": {"notes": ["The plasma frequency is 4.11 eV in the ab plane and 0.60 along c, with a root mean square of 3.38. On their own k-mesh, these sums have 0.38 states per eV and atom at the Fermi level.", "The resistivity times λ is 22.1 × 10⁻¹⁶ Ω m² in the ab plane and 317 along c, with a harmonic mean of 32.1.", "The remaining notes are on the crystal's structure and ground state.", "Spin–orbit coupling takes the ground state's density of states at the Fermi level from 0.38 to 0.18 per eV per atom."]}, "run_times": {"this_property": ["r²SCAN single point with band energies, 2 runs (8 atoms, 363 k-points): 20 s (bands at 42 k-points) and 30 s (bands at 120 k-points) on 4 vCPUs (Intel Xeon).", "r²SCAN single point with band energies, 5 runs (8 atoms, 363 k-points): from 9 s (bands at 280 k-points) to 26 s (bands at 665 k-points) on 16 vCPUs (Intel Xeon), summing to 80 s.", "BoltzTraP2, band interpolation and Boltzmann transport, 4 runs (8 atoms, 6 bands): from 8 s (42 irreducible k-points) to 14 s (665 irreducible k-points) on 4 vCPUs (AMD EPYC), summing to 43 s.", "Together these used 28 vCPU-minutes."]}}